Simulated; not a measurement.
{"formula": "CsBa2PaS5", "space_group": "Immm", "property": "band gap", "method": {"name": "HSE06, without phonons or spin–orbit coupling, but for the values that name the coupling", "program": "dft", "known_error": "In our three tests on gaps that end in an empty f level, HSE06 without spin–orbit coupling lay 0 to 1.1 eV above the measured optical gap."}, "notes": ["HSE06's band edges were sought on its k-mesh, at points where the ground state's bands lie at or near their edges, and where its own levels pointed to a narrower gap. So a place that symmetry doesn't fix is usually taken from those bands, and is only rough.", "The change that spin–orbit coupling makes to the gap is from HSE06 made self-consistent with it.", "Coordinates of k are in the reciprocal axes of the conventional cell.", "The remaining notes are on the crystal's structure and ground state.", "Few compounds of Pa have been made, so a missing competing phase is likelier than usual."], "values": {"band_gap_eV": 2.59, "gap_type": "indirect", "valence_top_at": "near k = (0.11, 0, 1)", "conduction_bottom_at": "near k = (0.4, 0, 0.09)", "least_direct_gap_eV": 2.65, "least_direct_gap_at": "zone-boundary point k = (0.5, 0, 0.5)", "band_gap_with_spin_orbit_eV": 2.48, "least_direct_gap_with_spin_orbit_eV": 2.52}, "structure": {"cell": {"a": 5.199, "b": 7.716, "c": 14.744}, "sites": [["Cs", "2a", 0, 0, 0], ["Ba", "4j", 0.5, 0, 0.2864], ["Pa", "2c", 0.5, 0.5, 0], ["S", "2d", 0.5, 0, 0.5], ["S", "8l", 0, 0.2288, 0.3674]], "relaxed_in": "r²SCAN+rVV10", "starting_structure": "a calculated one from the Alexandria database"}, "ground_state": {"method": "r²SCAN+rVV10", "program": "dft", "energy_above_hull_meV_per_atom": 1, "band_gap_eV": 1.85, "band_gap_with_spin_orbit_eV": 1.67, "magnetic_order": "none"}, "run_times": {"this_property": ["HSE06 single point with band energies, 2 runs (9 atoms): 57 s (16 k-points, bands at 3 k-points) and 1.9 min (45 k-points, bands at 8 k-points) on 16 vCPUs (AMD EPYC).", "HSE06+SOC single point with band energies (9 atoms, 16 k-points, bands at 3 k-points): 4.6 min on 16 vCPUs (Intel Xeon).", "Together these used 2.0 vCPU-hours."]}}